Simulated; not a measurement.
{"formula": "ZrVGe", "space_group": "I4/mmm", "property": "Raman spectrum", "method": {"name": "harmonic modes at Γ, from force constants by displacements in r²SCAN", "program": "The DFT code, with our own scripts for the modes and their symmetries", "known_error": "In our tests on 8 metals, half of 23 measured Raman lines were met within 2.1%, but three were 13 to 15% off."}, "notes": ["Only a few kinds of bond are examined in naming a mode's motion, so it may also stretch others.", "The lines' areas aren't calculated.", "Scattering by magnons is left out.", "The k-points can move a metal's low modes far: in our tests a denser mesh raised one by half in one metal, and made a large imaginary one real in another."], "caution": "Some of these results are doubtful; see the notes after them.", "structure": {"cell": {"a": 3.759, "c": 14.547}, "sites": [["Zr", "4e", 0, 0, 0.1763], ["V", "4c", 0, 0.5, 0], ["Ge", "4e", 0, 0, 0.3721]], "relaxed_in": "r²SCAN", "starting_structure": "a calculated one from the Materials Project"}, "values": {"lines_allowed_by_symmetry": 4, "strongest_line_cm-1": null, "strongest_line_percent_of_area": null, "strongest_line_efficiency_1e-9_per_cm_per_sr": null, "total_efficiency_1e-9_per_cm_per_sr": null, "lines": [{"frequency_cm-1": 127, "symmetry": "Eg", "kinetic_energy_and_motion": "Zr 53%, Ge 47%"}, {"frequency_cm-1": 171, "symmetry": "A1g", "kinetic_energy_and_motion": "Zr 83%, Ge 17%"}, {"frequency_cm-1": 212, "symmetry": "A1g", "kinetic_energy_and_motion": "Ge 83%, Zr 17%; stretches Zr–Ge and V–Ge"}, {"frequency_cm-1": 250, "symmetry": "Eg", "kinetic_energy_and_motion": "Ge 53%, Zr 47%; stretches Zr–Ge"}], "optical_modes_by_where_symmetry_allows_them": {"Raman": "2A1g + 2Eg", "infrared": "2A2u + 3Eu", "neither Raman nor infrared": "B2u"}}, "ground_state": {"method": "r²SCAN", "program": "dft", "energy_above_hull_meV_per_atom": 0, "magnetic_order": "antiferromagnetic"}, "notes_on_the_results": {"notes": ["In r²SCAN the crystal has no gap, so any laser would be in resonance.", "A separate calculation of its harmonic spectrum, by frozen waves, found no imaginary mode at its own wavevectors.", "The remaining notes are on the crystal's structure and ground state.", "Only some starts reach its moments, and DFT often gives such a metal moments that the real one lacks, so this one's may not be real."]}, "run_times": {"this_property": ["r²SCAN finite-difference Γ-point phonons with their ground state (12 atoms, 484 k-points, spin-polarised): 12 min on 16 vCPUs (Intel Xeon)."]}}